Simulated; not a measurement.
{"material": "amorphous Zr₇₅Mo₂₅", "nominal_atomic_percent": {"Mo": 25.0, "Zr": 75.0}, "how_its_cells_were_made": "The learned potential PET-MAD-S 1.6 cooled 6 melts of about 100 atoms (starting temperature 1800 to 2000 K) at 14 to 16 K/ps, with its pressure corrected to DFT's, to 45% of their starting temperature, and then to 300 K in a few ps. VASP, in r²SCAN at one k-point, without spin, then relaxed each glass's atoms and volume at 0 K. So fast a quench leaves more disorder than a real glass has, and the composition may really crystallise or unmix.", "cell": "Number 2 of 6. One cell's values scatter about the glass's.", "atoms_in_the_cell": {"Mo": 25, "Zr": 75}, "structure": {"method": "A learned potential's quench, relaxed in r²SCAN by VASP.", "cubic_cell_side_angstrom": 12.852, "positions_angstrom": {"Mo": [[7.11, 5.88, 4.83], [7.56, 10.6, 4.95], [2.96, 4.02, 4.4], [1.09, 7.73, 7.87], [9.41, 2.09, 1.01], [12.69, 4.4, 4.59], [2.01, 0.68, 0.67], [10.36, 9.91, 10.82], [9.39, 1.24, 8.45], [0.86, 3.53, 9.96], [1.04, 12.27, 7.69], [4.23, 2.41, 6.08], [2.81, 8.33, 10.76], [6.88, 7.69, 1.7], [2.09, 5.78, 2.71], [5.43, 2.83, 9.27], [5.02, 12.32, 9.63], [11.34, 2.32, 3.76], [8.33, 8.08, 6.0], [10.65, 4.05, 2.06], [7.03, 6.7, 12.32], [1.36, 2.57, 12.27], [6.14, 7.53, 7.19], [5.6, 3.62, 4.07], [8.03, 3.36, 9.23]], "Zr": [[4.2, 6.37, 5.26], [1.89, 5.22, 0.0], [5.38, 9.07, 10.31], [12.81, 9.85, 6.78], [8.81, 5.88, 7.56], [4.69, 12.58, 1.12], [10.79, 4.25, 9.41], [3.86, 3.15, 1.47], [1.11, 1.93, 5.56], [10.78, 1.68, 10.86], [11.71, 12.82, 6.06], [11.88, 1.25, 0.75], [4.78, 5.86, 2.38], [1.62, 8.44, 0.37], [11.84, 4.35, 12.38], [8.73, 0.1, 5.98], [12.72, 12.71, 3.12], [6.48, 5.8, 9.76], [8.42, 9.12, 12.53], [3.17, 1.07, 3.48], [3.52, 4.42, 10.28], [7.49, 3.13, 6.46], [11.16, 7.69, 5.5], [0.97, 0.22, 10.63], [0.55, 9.7, 9.97], [6.12, 10.42, 7.34], [4.12, 1.49, 11.54], [9.44, 6.6, 10.72], [9.6, 0.12, 2.91], [3.33, 9.22, 5.97], [9.61, 6.34, 0.76], [6.01, 8.49, 4.22], [2.14, 4.41, 7.39], [0.87, 3.18, 2.31], [7.49, 4.78, 2.04], [7.3, 1.29, 10.99], [12.17, 5.27, 7.2], [1.24, 6.85, 5.19], [8.22, 11.64, 9.61], [0.78, 6.27, 10.12], [8.45, 2.65, 3.81], [1.63, 11.52, 4.92], [4.96, 9.46, 0.67], [12.54, 11.12, 12.47], [11.75, 7.97, 12.11], [8.77, 3.89, 11.95], [6.2, 0.76, 4.29], [6.79, 1.72, 1.24], [3.02, 10.63, 8.55], [9.43, 12.22, 12.55], [3.72, 7.18, 8.39], [8.03, 8.53, 9.24], [5.81, 3.99, 12.16], [9.8, 5.21, 4.56], [11.36, 11.9, 9.26], [9.11, 7.93, 3.22], [5.28, 4.71, 7.2], [11.17, 7.92, 8.66], [0.19, 9.25, 3.38], [2.94, 1.5, 8.56], [4.78, 11.11, 3.79], [6.43, 11.43, 11.89], [9.58, 10.26, 7.34], [3.15, 8.42, 3.01], [12.59, 1.86, 8.3], [3.14, 11.09, 11.62], [10.75, 10.04, 1.53], [10.49, 2.84, 6.48], [3.9, 12.63, 6.27], [6.37, 0.78, 7.8], [12.27, 6.34, 2.43], [2.09, 11.1, 1.76], [10.35, 10.52, 4.5], [4.32, 6.75, 12.33], [7.55, 10.73, 2.19]]}}, "density": {"method": "The volume that VASP's r²SCAN gave after the learned potential's quench.", "known_error": "Against 31 measured amorphous metals it was 3% high on average, and its root-mean-square error in a change was 9%.", "g_per_cm3": 7.23}, "resistivity": {"method": "Calculated by the Kubo–Greenwood formula, in r²SCAN without spin, by our plane-wave PAW DFT code, at 500 eV on a shifted 3×3×3 mesh. The formula's delta function is broadened to a half-width of 0.1 eV at 1/e of its height. The conductivity is averaged over the axes. The structure is VASP's relaxed one, with no thermal motion, so the temperature enters only by the Fermi function. Spin–orbit coupling, localisation beyond the cell, and a real sample's impurities, voids and surfaces are left out.", "known_error": "It narrowly missed our bar on 93 measured amorphous metals with under 40% of Mn, Fe and Co. It was about 10% low on average, and the root-mean-square error of the logarithm was 26% (32% among films), against 53% for one constant. By a split made afterwards, the 71 that are based on transition metals give 21% against 28%, with 83% of clearly different pairs in the right order, where our bar is 85%. All ten that measure over 300 µΩ cm came out at 0.4 to 0.7 of that. Only one of the 93 held nitrogen, and none was a boride or phosphide of an early transition metal.", "at_300_k_microohm_cm": 135.0, "at_other_broadenings_microohm_cm": {"0.05 eV": 136.0, "0.2 eV": 132.0, "0.4 eV": 128.0}, "notes_on_the_results": {"cautions": ["Among the checked alloys that were calculated at 100 to 200 µΩ cm, one constant did as well as this method (22%), so a small difference from another such alloy may not be real."]}}, "density_of_states": {"method": "Our sums over the same levels, in r²SCAN without spin, by our plane-wave PAW DFT code, each broadened by exp(−x²/s²) with s = 0.15 eV, and counting both spins.", "known_error": "It wasn't checked against measurements. A measured Sommerfeld coefficient is larger than the bare one, by the electrons' coupling to vibrations and spins.", "at_the_fermi_level_per_ev_and_atom": 1.0}, "run_times": ["r²SCAN ground state and Kubo–Greenwood sums in our DFT code (100 atoms): 482 s on 16 vCPUs (AMD EPYC)."]}